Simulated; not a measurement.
{"formula": "LiCo2F6", "space_group": "P4_2nm", "property": "altermagnetism and spin splitting", "method": {"name": "r²SCAN+U (U = 2.3 eV on Co)", "program": "dft", "known_error": "Its classing of a given order agreed with a second analysis for all 137 antiferromagnets in our tests, and r²SCAN overstated the largest splitting by 40% in the one metal that we set against photoemission (Yang et al., arXiv:2405.12575)."}, "notes": ["The remaining notes are on the crystal's structure and ground state.", "In our tests on five chlorides and bromides, the gap in r²SCAN with a U was up to 1.5 eV too narrow. We have tested no fluoride, whose gap may be several eV too narrow.", "r²SCAN+U can choose the wrong magnetic order, or give one to a crystal that really has none.", "With a U, an order of the d orbitals can distort a crystal far more than it really does."], "structure": {"cell": {"a": 4.599, "c": 9.215}, "sites": [["Li", "2a", 0, 0, 0], ["Co", "2a", 0, 0, 0.331], ["Co", "2a", 0, 0, 0.6636], ["F", "4c", 0.1946, 0.1946, 0.1699], ["F", "4c", 0.1957, 0.1957, 0.4903], ["F", "4c", 0.2109, 0.2109, 0.8303]], "relaxed_in": "r²SCAN+U (U = 2.3 eV on Co)", "starting_structure": "a guess, made by putting other elements into another crystal's structure, and relaxing or resizing it with learned potentials"}, "values": {"is_altermagnet": true, "largest_spin_moment_within_a_sphere_μB": 3.12, "wave_type": "d", "mean_splitting_in_the_top_1_eV_of_filled_states_eV": 0.038, "mean_splitting_in_the_bottom_1_eV_of_empty_states_eV": 0.04, "largest_splitting_in_those_filled_states_eV": 0.242, "is_clearly_below_other_sorts_of_order": true, "best_other_order_less_best_altermagnet_meV_per_magnetic_atom": 2.2}, "ground_state": {"method": "r²SCAN+U", "program": "dft", "energy_above_hull_meV_per_atom": 0, "magnetic_order": "antiferromagnetic"}, "notes_on_the_results": {"notes": ["In the calculated order, spins are parallel out to 3.07 Å, and opposed in all of the Co1–Co2 pairs at 3.60 Å and in none of the Co1–Co1 pairs at 4.60 Å. An element's sites are numbered as they come in the structure. The real crystal's pattern can be another.", "It is an altermagnet, of d-wave type. No translation or inversion takes one spin's atoms to the other's, but a fourfold screw rotation does. So the two spins' bands are split, with a sign that changes across two surfaces through Γ. Of the orders that were searched, the best that isn't an altermagnet lies 4.3 meV per Co higher. An order that alternates from cell to cell is no altermagnet. For each of the 5 distinct ways to double the cell, the one that is most like this order was also run, with no atom moved from this order's own relaxed structure. The lowest of those, which alternates across the (001) planes, lies 2.2 meV per Co higher. The energy that is given for the best other order counts the lowest of the doubled cells too.", "The splittings leave out spin–orbit coupling, and are between each band and the same band of the other spin at its k-point. A mean splitting is over a mesh of 1,009 k-points that is skewed to keep off the planes where symmetry allows no splitting. The largest splitting found in the top 1 eV of the filled states is 0.24 eV, between −1.08 and −0.83 eV from the valence top, at a point near k = (0.25, 0.25, 0.5). Bands are paired in order of energy, which understates a splitting where they cross. Here k is in the reciprocal axes of the conventional cell.", "Its class and wave type belong to the distorted crystal, and can be others in space group P4_2/mnm, with which the relaxation began.", "The remaining notes are on the crystal's structure and ground state.", "The crystal's relaxation began in space group P4_2/mnm with 18 atoms in the primitive cell, and didn't keep that symmetry."]}, "run_times": {"this_property": ["r²SCAN+U single point with band energies (18 atoms, 192 k-points, bands at 504 k-points, spin-polarised): 63 s on 16 vCPUs (AMD EPYC).", "r²SCAN+U single point (18 atoms, 128 k-points, spin-polarised): 47 s on 4 vCPUs (Intel Xeon).", "r²SCAN+U single point, 5 runs (36 atoms, 64 k-points, spin-polarised): 9 to 68 s each on 16 vCPUs, summing to 2.8 min.", "Together these used 64 vCPU-minutes."]}}